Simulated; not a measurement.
{"material": "amorphous SiO₂/largely crystalline HfO₂ with an oxide layer of 50% Ga and 50% Lu", "family": "dipole layers between amorphous silica and largely crystalline hafnia", "design": {"dopant": "Ga", "codopant": "Lu", "share": 50}, "added_cations_1e14_per_cm2": {"Ga": 3.63, "Lu": 3.63}, "method": "Learned potentials made this structure. NEP89 quenched the two films, and PET-MAD relaxed them, and then, with every mass set to 25 u, melted the middle of the stack at 5000 K, held it at 3200 K for 4.5 ps, cooled it to 1400 K in 9 ps and then to 100 K, and relaxed it. r²SCAN at 500 eV (PAW, Γ point, dipole correction) then relaxed it for up to 12 steps, towards 0.12 eV/Å. Atoms tagged 0 stayed where the potentials put them, and those tagged 2 moved as one body. The undoped stacks' and crystalline oxides' values were calculated beforehand in the DFT code, with the same PAW files. A threshold shift is the vacuum step of a blank, which is the same stack with a layer of HfO₂, less this stack's.", "check_against_measurements": "This method missed its check: for six elements, differences between mean shifts were 0.32 V off, where 0.25 was allowed and predicting no change gives 0.44. That supports a large change's direction, and not its size. The other quantities are unchecked. No measured shift was compared for Ga. No measured shift was compared for Lu.", "limits": "There is no silicon channel, gate metal or fixed charge, and the layer was put at the interface by hand. The potentials have no explicit long-range electrostatics. PET-MAD's energies favour large dipoles more than r²SCAN's do, so it probably exaggerates differences between layers. The slab's free faces can set its gap. The melt's height is fixed by an assumed volume for each oxide, which the added thickness mostly repeats.", "note": "This is one small glass. Its step scatters from glass to glass by 0.6 to 1.2 V, depending on the layer, so only the mean of many is a prediction. A state's shares are as the DFT code divides it among the atoms, and another division would give other shares.", "zero_of_the_shifts": "The blank only adds HfO₂ to HfO₂, which should shift nothing, yet its vacuum step lies 0.26 ± 0.05 V from that of the stack with no layer, for an unknown cause. So the zero of these shifts is unsure by about that much, and those from the blank were mostly more negative than the measured ones.", "threshold_shift_of_all_cells_V": {"mean": 0.022, "standard_error": 0.071, "cells": 127, "mean_from_the_stack_with_no_layer": 0.288}, "r2SCAN": {"vacuum_step_hafnia_less_silica_eV": -1.671, "slab_gap_eV": 3.787, "highest_filled_state_shares": {"O": 0.89, "Si": 0.0, "Hf": 0.01, "Lu": 0.08, "Ga": 0.02}, "lowest_empty_state_shares": {"O": 0.39, "Si": 0.0, "Hf": 0.61, "Lu": 0.0, "Ga": 0.0}, "threshold_shift_V": 0.171, "largest_force_left_eV_per_angstrom": 0.105, "dopants": {"Ga": {"effective_coordination_number": 4.2, "oxygen_bond_angstrom": 1.874, "share_of_its_oxygens_on_Si": 0.33, "share_of_its_oxygens_on_Hf": 0.53}, "Lu": {"effective_coordination_number": 5.17, "oxygen_bond_angstrom": 2.199, "share_of_its_oxygens_on_Si": 0.35, "share_of_its_oxygens_on_Hf": 0.47}}, "Si_O_Si_bridges": 39, "oxygens_on_one_Si": 18, "O_O_bonds": 0}, "structure_from_the_learned_potentials": {"cell_angstrom": [10.5, 10.5, 29.0], "elements": "O Si O O O O Si O O O Si O O O Si O O Si O Si O Si O O O Si O Si Si O Si Si O O O O Si O O O O O Si O O O O O Si Si Si Si O O O O O O O O Si O O Si Si Si O O Si O Si O O Hf O Hf Hf Hf Hf O Hf O Hf Hf O O Hf O Hf O Hf O Hf O O Hf O O O Hf O Hf O O O O O O O O O O Hf O O O O O O O O O O O Hf Hf Hf O Hf O O Hf O O O O Hf O Hf O Hf O O O O O Lu O O Lu O Lu O O O Ga Ga Ga O O Lu O O Ga", "tags": "01010000100110100100010101110100001000111101111011010101101111101001001111221122122112121211222211111221222112212122211112221221111212111222212111111111111111111111", "positions_angstrom": [[2.121, 7.28, 5.264], [6.61, 8.395, 9.962], [10.264, 1.556, 7.999], [7.598, 10.425, 15.6], [2.691, 8.242, 7.753], [8.355, 8.876, 6.818], [4.831, 10.38, 6.148], [0.05, 10.174, 6.038], [5.441, 4.463, 11.014], [6.27, 8.581, 8.386], [0.687, 0.964, 6.775], [2.691, 8.597, 18.393], [1.396, 2.393, 9.918], [10.127, 7.461, 5.635], [2.612, 7.234, 17.361], [0.096, 8.623, 8.051], [5.405, 4.219, 6.414], [4.876, 5.754, 10.177], [1.073, 3.748, 7.604], [0.381, 2.865, 8.758], [3.674, 9.359, 5.569], [10.129, 4.066, 11.166], [3.021, 3.514, 5.741], [8.05, 7.829, 10.297], [0.8, 4.905, 5.28], [6.236, 9.62, 16.066], [3.6, 5.001, 14.152], [3.578, 0.856, 15.719], [0.868, 6.426, 5.848], [5.213, 3.088, 13.29], [1.425, 3.586, 6.028], [3.498, 0.993, 8.37], [4.831, 1.484, 5.674], [4.603, 10.494, 7.74], [5.726, 1.762, 11.149], [6.742, 6.724, 6.657], [9.913, 8.779, 6.589], [4.023, 2.496, 7.972], [3.263, 0.695, 9.932], [3.335, 2.822, 11.52], [6.891, 0.503, 13.116], [0.895, 5.086, 11.207], [6.857, 8.356, 6.9], [3.326, 5.911, 10.567], [3.927, 7.008, 16.517], [9.783, 3.688, 9.623], [5.666, 7.114, 10.633], [1.055, 6.288, 7.466], [1.849, 6.377, 11.062], [4.423, 3.682, 14.579], [1.317, 7.613, 8.356], [7.931, 0.905, 14.314], [0.813, 2.128, 5.625], [1.516, 3.768, 17.308], [2.126, 0.716, 7.518], [4.303, 10.373, 12.458], [3.752, 2.442, 15.385], [6.137, 9.443, 5.904], [8.854, 4.757, 11.892], [1.314, 7.35, 9.9], [5.767, 0.298, 11.929], [10.356, 2.85, 12.224], [1.709, 7.346, 12.347], [5.452, 5.758, 7.027], [4.94, 3.054, 11.712], [3.242, 7.932, 6.236], [4.287, 6.706, 6.42], [6.245, 9.72, 10.81], [4.372, 2.923, 6.429], [5.309, 5.519, 8.634], [2.395, 1.642, 10.941], [7.89, 2.486, 14.813], [0.862, 8.858, 14.21], [4.747, 6.593, 14.735], [2.632, 3.438, 21.715], [4.382, 4.852, 22.201], [6.235, 5.923, 19.322], [9.461, 3.99, 19.372], [4.382, 10.099, 22.214], [6.136, 5.964, 21.921], [6.198, 9.072, 19.568], [9.631, 3.434, 21.719], [0.882, 4.849, 22.201], [2.738, 7.444, 20.022], [3.83, 2.148, 19.385], [2.632, 0.712, 21.918], [9.563, 7.708, 19.67], [4.381, 8.725, 23.686], [2.658, 9.386, 13.233], [7.878, 3.476, 23.674], [2.706, 0.389, 19.124], [4.973, 0.028, 15.574], [9.633, 2.183, 23.303], [2.631, 8.686, 21.731], [4.378, 3.48, 23.672], [0.883, 10.097, 22.214], [6.438, 6.393, 13.588], [9.573, 5.991, 18.654], [0.823, 4.467, 20.101], [7.216, 3.886, 16.472], [4.858, 7.372, 19.698], [7.884, 4.85, 22.204], [0.881, 6.284, 23.732], [6.301, 8.131, 15.408], [4.382, 1.041, 23.731], [6.129, 3.439, 21.717], [6.129, 8.687, 21.731], [4.69, 4.522, 19.911], [8.801, 2.128, 19.406], [0.882, 1.039, 23.733], [0.885, 3.478, 23.672], [6.753, 5.524, 17.545], [2.632, 7.43, 23.31], [6.392, 2.801, 18.003], [7.887, 6.283, 23.734], [9.632, 0.706, 21.923], [6.134, 0.712, 21.92], [9.341, 3.706, 17.243], [1.266, 1.922, 19.214], [7.66, 4.617, 20.108], [0.992, 10.121, 20.1], [9.633, 5.962, 21.916], [9.63, 8.683, 21.729], [4.382, 6.285, 23.73], [5.669, 2.728, 19.746], [7.88, 10.097, 22.216], [6.132, 2.187, 23.302], [0.857, 7.237, 20.326], [2.331, 3.693, 19.075], [8.273, 5.248, 15.318], [1.191, 7.434, 16.639], [2.633, 2.188, 23.3], [4.425, 10.119, 20.083], [2.631, 5.964, 21.916], [2.975, 0.657, 17.209], [9.467, 0.473, 13.926], [9.885, 0.519, 19.135], [7.882, 1.038, 23.736], [9.634, 7.43, 23.31], [0.882, 8.725, 23.686], [6.134, 7.433, 23.312], [2.6, 6.018, 18.533], [7.877, 8.724, 23.688], [7.492, 7.448, 19.705], [0.429, 2.648, 14.801], [7.907, 10.089, 20.093], [10.128, 5.9, 16.549], [0.282, 5.6, 14.457], [8.941, 7.382, 13.213], [7.65, 6.475, 11.841], [5.541, 4.369, 15.531], [9.437, 4.037, 13.96], [6.19, 9.515, 17.677], [9.105, 7.696, 15.949], [1.638, 0.736, 12.101], [7.822, 7.096, 14.757], [0.425, 1.454, 13.372], [0.262, 7.224, 13.615], [2.481, 0.259, 14.689], [9.756, 9.097, 18.308], [10.396, 9.31, 16.106], [3.82, 8.02, 13.864], [10.36, 0.828, 17.16], [0.308, 2.539, 16.635]]}, "structure_after_r2SCAN": {"cell_angstrom": [10.5, 10.5, 29.0], "elements": "O Si O O O O Si O O O Si O O O Si O O Si O Si O Si O O O Si O Si Si O Si Si O O O O Si O O O O O Si O O O O O Si Si Si Si O O O O O O O O Si O O Si Si Si O O Si O Si O O Hf O Hf Hf Hf Hf O Hf O Hf Hf O O Hf O Hf O Hf O Hf O O Hf O O O Hf O Hf O O O O O O O O O O Hf O O O O O O O O O O O Hf Hf Hf O Hf O O Hf O O O O Hf O Hf O Hf O O O O O Lu O O Lu O Lu O O O Ga Ga Ga O O Lu O O Ga", "tags": "01010000100110100100010101110100001000111101111011010101101111101001001111221122122112121211222211111221222112212122211112221221111212111222212111111111111111111111", "positions_angstrom": [[2.121, 7.28, 5.264], [6.716, 8.489, 9.949], [10.264, 1.556, 7.999], [7.952, 10.654, 15.632], [2.691, 8.242, 7.753], [8.355, 8.876, 6.818], [4.831, 10.38, 6.148], [0.05, 10.174, 6.038], [5.61, 4.586, 11.043], [6.27, 8.581, 8.386], [0.687, 0.964, 6.775], [3.257, 8.829, 18.512], [1.452, 2.412, 9.908], [10.127, 7.461, 5.635], [3.107, 7.525, 17.431], [0.096, 8.623, 8.051], [5.405, 4.219, 6.414], [5.01, 5.838, 10.184], [1.073, 3.748, 7.604], [0.381, 2.865, 8.758], [3.674, 9.359, 5.569], [10.275, 4.142, 11.158], [3.021, 3.514, 5.741], [8.177, 7.941, 10.22], [0.8, 4.905, 5.28], [6.653, 9.791, 16.121], [3.947, 5.162, 14.355], [3.968, 0.972, 15.812], [0.868, 6.426, 5.848], [5.378, 3.221, 13.288], [1.425, 3.586, 6.028], [3.498, 0.993, 8.37], [4.831, 1.484, 5.674], [4.603, 10.494, 7.74], [5.975, 1.901, 11.16], [6.742, 6.724, 6.657], [9.913, 8.779, 6.589], [4.023, 2.496, 7.972], [3.338, 0.721, 9.945], [3.533, 2.931, 11.412], [7.243, 0.677, 13.106], [1.09, 5.094, 11.192], [6.857, 8.356, 6.9], [3.461, 6.005, 10.538], [4.377, 7.38, 16.506], [9.837, 3.729, 9.646], [5.812, 7.196, 10.63], [1.055, 6.288, 7.466], [1.99, 6.431, 11.044], [4.756, 3.806, 14.668], [1.317, 7.613, 8.356], [8.27, 1.094, 14.326], [0.813, 2.128, 5.625], [1.954, 3.989, 17.374], [2.126, 0.716, 7.518], [4.616, 10.592, 12.561], [4.054, 2.548, 15.426], [6.137, 9.443, 5.904], [9.072, 4.916, 11.916], [1.33, 7.341, 9.898], [6.065, 0.456, 11.96], [10.483, 2.939, 12.225], [1.944, 7.415, 12.31], [5.452, 5.758, 7.027], [5.125, 3.163, 11.708], [3.242, 7.932, 6.236], [4.287, 6.706, 6.42], [6.427, 9.822, 10.832], [4.372, 2.923, 6.429], [5.309, 5.519, 8.634], [2.541, 1.757, 10.917], [8.276, 2.679, 14.812], [1.189, 9.026, 14.172], [5.078, 6.802, 14.732], [3.294, 3.689, 21.785], [5.045, 5.103, 22.271], [6.867, 6.174, 19.421], [10.089, 4.276, 19.383], [5.044, 10.35, 22.284], [6.799, 6.215, 21.99], [6.844, 9.322, 19.632], [10.293, 3.685, 21.789], [1.544, 5.1, 22.271], [3.368, 7.624, 20.096], [4.406, 2.415, 19.403], [3.294, 0.963, 21.988], [10.217, 7.981, 19.732], [5.043, 8.976, 23.756], [2.985, 9.571, 13.276], [8.54, 3.728, 23.743], [3.318, 0.61, 19.246], [5.368, 0.173, 15.663], [10.295, 2.434, 23.373], [3.294, 8.937, 21.801], [5.041, 3.731, 23.742], [1.545, 10.349, 22.284], [6.765, 6.539, 13.643], [10.199, 6.273, 18.694], [1.451, 4.703, 20.157], [7.656, 4.089, 16.537], [5.493, 7.627, 19.794], [8.546, 5.101, 22.274], [1.544, 6.535, 23.802], [6.702, 8.325, 15.419], [5.045, 1.292, 23.801], [6.791, 3.691, 21.787], [6.792, 8.938, 21.801], [5.342, 4.779, 20.027], [9.476, 2.409, 19.458], [1.545, 1.291, 23.802], [1.547, 3.729, 23.741], [7.204, 5.718, 17.617], [3.295, 7.682, 23.38], [7.005, 2.99, 18.141], [8.55, 6.535, 23.804], [10.294, 0.958, 21.993], [6.796, 0.963, 21.99], [9.823, 3.989, 17.239], [1.866, 2.131, 19.29], [8.331, 4.901, 20.182], [1.602, 10.348, 20.184], [10.296, 6.213, 21.986], [10.292, 8.934, 21.799], [5.044, 6.536, 23.8], [6.234, 2.949, 19.849], [8.543, 10.348, 22.286], [6.795, 2.439, 23.371], [1.487, 7.455, 20.435], [2.886, 3.902, 19.073], [8.646, 5.482, 15.375], [1.669, 7.708, 16.731], [3.295, 2.439, 23.37], [5.106, 10.418, 20.157], [3.293, 6.215, 21.986], [3.447, 0.831, 17.331], [9.8, 0.611, 13.984], [10.519, 0.796, 19.173], [8.545, 1.29, 23.806], [10.296, 7.681, 23.38], [1.545, 8.976, 23.756], [6.796, 7.684, 23.382], [3.19, 6.262, 18.554], [8.54, 8.975, 23.757], [8.142, 7.702, 19.763], [0.791, 2.865, 14.769], [8.55, 10.35, 20.152], [10.574, 6.178, 16.55], [0.643, 5.811, 14.47], [9.24, 7.53, 13.195], [7.885, 6.646, 11.845], [5.946, 4.352, 15.614], [9.77, 4.268, 13.974], [6.716, 9.67, 17.728], [9.541, 7.952, 15.926], [1.908, 0.901, 12.182], [8.193, 7.296, 14.793], [0.669, 1.638, 13.378], [0.557, 7.414, 13.583], [2.851, 0.272, 14.87], [10.38, 9.352, 18.352], [10.859, 9.566, 16.118], [4.144, 8.132, 13.744], [10.858, 1.108, 17.18], [0.748, 2.81, 16.607]]}, "run_times": ["melt and quench of 2 cells with the learned potential PET-MAD, 64 runs (164 atoms): 2,019 to 6,539 s each on 4 vCPUs (AMD EPYC, Intel Xeon).", "r²SCAN relaxation, 128 runs (164 atoms): 152 to 1,283 s each on 16 vCPUs (AMD EPYC, Intel Xeon).", "HSE06 single point, 3 runs (164 atoms): 629 to 732 s each on 16 vCPUs (AMD EPYC)."]}